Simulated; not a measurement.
{"formula": "PbF2", "space_group": "Pnma", "property": "infrared spectrum", "method": {"name": "r²SCAN, from the harmonic vibrations at Γ and the Born charges", "program": "dft", "known_error": "In our tests of r²SCAN on 200 measured infrared and Raman lines of 41 crystals, half of the frequencies were within 1.6% and nine in ten within 7%, soft ones worst, but no intensity was compared with a measurement."}, "notes": ["By symmetry, the optical modes are 6Ag + 3B1g + 6B2g + 3B3g, seen in Raman spectra alone; 5B1u + 2B2u + 5B3u, seen in infrared spectra alone; and 3Au, seen in neither.", "The lines are at their harmonic, transverse frequencies. Stability away from Γ wasn't calculated. Intensities are areas, averaged over directions and for a mole of the formula as it's written. A relative one has the largest as 100, and is null where symmetry forbids the line. Brackets give the direction of the field that is absorbed. Only the main shares of the kinetic energy are given.", "The values leave out spin–orbit coupling.", "The remaining notes are on the crystal's structure and ground state.", "Without spin–orbit coupling, the gap in r²SCAN of a halide of Tl or Pb is typically about 10% too narrow.", "With spin–orbit coupling a gap in r²SCAN is usually too narrow, so it needn't be nearer the real one than the gap without."], "structure": {"cell": {"a": 6.419, "b": 3.884, "c": 7.683}, "sites": [["Pb", "4c", 0.2445, 0.25, 0.1043], ["F", "4c", 0.0271, 0.25, 0.8482], ["F", "4c", 0.1406, 0.25, 0.4362]], "relaxed_in": "r²SCAN", "starting_structure": "a measured one from the Crystallography Open Database"}, "values": {"infrared_active_lines": 12, "strongest_line_cm-1": 87, "its_intensity_km_per_mol": 302, "total_intensity_km_per_mol": 972, "highest_polar_longitudinal_frequency_cm-1": 370, "lines": [{"frequency_cm-1": 24, "symmetry": "Au", "relative_intensity": null, "raman_active": false, "kinetic_energy": "Pb 93%"}, {"frequency_cm-1": 44, "symmetry": "B3g", "relative_intensity": null, "raman_active": true, "kinetic_energy": "Pb 99%"}, {"frequency_cm-1": 49, "symmetry": "B1g", "relative_intensity": null, "raman_active": true, "kinetic_energy": "Pb 97%"}, {"frequency_cm-1": 50, "symmetry": "B1u (∥ c)", "relative_intensity": 3, "raman_active": false, "kinetic_energy": "Pb 80%, F 20%"}, {"frequency_cm-1": 60, "symmetry": "B3u (∥ a)", "relative_intensity": 38, "raman_active": false, "kinetic_energy": "F 52%, Pb 48%"}, {"frequency_cm-1": 60, "symmetry": "Ag", "relative_intensity": null, "raman_active": true, "kinetic_energy": "Pb 92%"}, {"frequency_cm-1": 87, "symmetry": "B2u (∥ b)", "relative_intensity": 100, "raman_active": false, "kinetic_energy": "F 86%"}, {"frequency_cm-1": 92, "symmetry": "Ag", "relative_intensity": null, "raman_active": true, "kinetic_energy": "Pb 97%"}, {"frequency_cm-1": 113, "symmetry": "B1u (∥ c)", "relative_intensity": 12, "raman_active": false, "kinetic_energy": "F 78%, Pb 22%"}, {"frequency_cm-1": 113, "symmetry": "B3u (∥ a)", "relative_intensity": 57, "raman_active": false, "kinetic_energy": "F 50%, Pb 50%"}, {"frequency_cm-1": 115, "symmetry": "B2g", "relative_intensity": null, "raman_active": true, "kinetic_energy": "Pb 98%"}, {"frequency_cm-1": 123, "symmetry": "B2g", "relative_intensity": null, "raman_active": true, "kinetic_energy": "Pb 95%"}, {"frequency_cm-1": 129, "symmetry": "Ag", "relative_intensity": null, "raman_active": true, "kinetic_energy": "F 92%"}, {"frequency_cm-1": 134, "symmetry": "Au", "relative_intensity": null, "raman_active": false, "kinetic_energy": "F 94%"}, {"frequency_cm-1": 152, "symmetry": "B1g", "relative_intensity": null, "raman_active": true, "kinetic_energy": "F 98%"}, {"frequency_cm-1": 152, "symmetry": "B1u (∥ c)", "relative_intensity": 68, "raman_active": false, "kinetic_energy": "F 88%"}, {"frequency_cm-1": 162, "symmetry": "B2g", "relative_intensity": null, "raman_active": true, "kinetic_energy": "F 98%"}, {"frequency_cm-1": 174, "symmetry": "B3u (∥ a)", "relative_intensity": 7, "raman_active": false, "kinetic_energy": "F 100%"}, {"frequency_cm-1": 177, "symmetry": "Ag", "relative_intensity": null, "raman_active": true, "kinetic_energy": "F 98%"}, {"frequency_cm-1": 177, "symmetry": "B3g", "relative_intensity": null, "raman_active": true, "kinetic_energy": "F 100%"}, {"frequency_cm-1": 199, "symmetry": "B3u (∥ a)", "relative_intensity": 8, "raman_active": false, "kinetic_energy": "F 88%"}, {"frequency_cm-1": 202, "symmetry": "Au", "relative_intensity": null, "raman_active": false, "kinetic_energy": "F 99%"}, {"frequency_cm-1": 210, "symmetry": "B2g", "relative_intensity": null, "raman_active": true, "kinetic_energy": "F 100%"}, {"frequency_cm-1": 221, "symmetry": "B1u (∥ c)", "relative_intensity": 10, "raman_active": false, "kinetic_energy": "F 99%"}, {"frequency_cm-1": 230, "symmetry": "Ag", "relative_intensity": null, "raman_active": true, "kinetic_energy": "F 99%"}, {"frequency_cm-1": 234, "symmetry": "B2u (∥ b)", "relative_intensity": 12, "raman_active": false, "kinetic_energy": "F 98%"}, {"frequency_cm-1": 236, "symmetry": "B1g", "relative_intensity": null, "raman_active": true, "kinetic_energy": "F 99%"}, {"frequency_cm-1": 247, "symmetry": "Ag", "relative_intensity": null, "raman_active": true, "kinetic_energy": "F 100%"}, {"frequency_cm-1": 248, "symmetry": "B2g", "relative_intensity": null, "raman_active": true, "kinetic_energy": "F 96%"}, {"frequency_cm-1": 254, "symmetry": "B3g", "relative_intensity": null, "raman_active": true, "kinetic_energy": "F 99%"}, {"frequency_cm-1": 294, "symmetry": "B2g", "relative_intensity": null, "raman_active": true, "kinetic_energy": "F 100%"}, {"frequency_cm-1": 318, "symmetry": "B1u (∥ c)", "relative_intensity": 8, "raman_active": false, "kinetic_energy": "F 99%"}, {"frequency_cm-1": 357, "symmetry": "B3u (∥ a)", "relative_intensity": 0, "raman_active": false, "kinetic_energy": "F 95%"}]}, "measured": ["Measured on PbF2 (fluorite, Fm-3m): zone-centre LO phonon 340 cm⁻¹ (100 K).", "Measured on PbF2 (fluorite, Fm-3m): zone-centre LO phonon 337 cm⁻¹ (single crystal, 295 K)."], "ground_state": {"method": "r²SCAN", "program": "dft", "energy_above_hull_meV_per_atom": 0, "magnetic_order": "none"}, "notes_on_the_results": {"notes": ["The Born charges, as means over directions and each element's atoms, are 3.25 for Pb and −1.62 for F."]}, "run_times": {"this_property": ["r²SCAN DFPT Γ-point phonons, permittivity and Born charges with their ground state (12 atoms, 54 k-points, further k-points of its own for the field's response): 23 s on 16 vCPUs (Intel Xeon)."]}}